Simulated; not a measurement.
{"property": "binding energies and charge levels of a defect pair", "host": "monoclinic ZrO₂", "formula": "ZrO2", "space_group": "P2_1/c", "defect": "La on a site of Zr next to La on a site of Zr", "symbol": "La_Zr–La_Zr", "method": "The defects' values and the gaps are calculated by DFT, and not measured. The main ones are the hybrid HSE06's, with PBE0's and r²SCAN's beside them where those were obtained. The program is the DFT code, a plane-wave PAW code, at 420 eV, with one mean-value k-point in each supercell. In every functional the cell is held at r²SCAN's lattice, and the host's sites and the distances between them are r²SCAN's. At each charge r²SCAN relaxed many starts in the small cell (sites, bonds made or broken, spins and random moves), and the best of those in the main cell. HSE06 then relaxed the best few at the charges that might be stable, with further starts where a carrier might settle on one atom. PBE0, whose gap is wider, relaxed HSE06's lowest states again. Charged cells have Kumagai and Oba's correction (Phys. Rev. B 89, 195205), by our own code, with the static permittivity. Band edges are the perfect crystal's in the same functional, a hybrid's from a coarse mesh plus r²SCAN's change to a fine one, and they aren't shifted to the measured gap. As a check of the size, r²SCAN's lowest structures were relaxed again in the large cell. There is no spin–orbit coupling, dispersion term or vibrational energy. Each run's spin is collinear and fixed. Open shells with no net spin were tried only on dangling bonds in a covalent crystal, or where some moments had turned over by themselves. Holes on separate anions were mostly tried only with parallel spins, so their net spin is undecided.", "known_error": "Against 60 measured levels of pairs, most of them in Si and none a deep one in an oxide, this method's HSE06 missed by 0.09 eV on average and by at most 0.42, so close levels or spins may be in the wrong order, and 14 of the 60 came out metastable or at or beyond a band's edge. Against 18 measured binding energies HSE06 missed by 0.21 eV on average and by at most 0.74, nearly always binding too strongly. Other functionals' values weren't checked against measurements. Levels in wide-gap oxides and nitrides are probably less sure, since they move with the share of exact exchange. The large cell moved about 95% of r²SCAN's levels and bindings by 0.09 eV or less, though it tends to move a layered host's further. Searching 61 defects again, with three times the random moves, found a lower state in HSE06 for 5 of them, by 0.2 to 0.5 eV, and at 7 of 183 stable charges.", "definitions": "The two parts are nearest neighbours of their kinds of site, and an interstitial lies beside its partner or on an atom beside it. A binding energy is the separate parts' energy less the pair's, so it's positive where they attract. At a fixed charge the parts share it in the cheapest way that their counted states allow, which may leave a hole (h⁺) or an electron (e⁻) to the crystal. At a given Fermi level each has its own stable charge, and electrons come and go at that level. A neutral defect is the lowest of its neutral state and its charged ones with their carriers given to the crystal, at the band's edge or self-trapped. Each charge has the lowest sites, shape and spin that were found for it, so a level may join states on unlike sites. Levels are thermodynamic. Stable charges, structures and unlabelled values are HSE06's. A level at or just beyond an edge is of a localised state, and may lie inside the real gap, above all where HSE06's is too narrow. Another functional's values are for the same charges, from its own valence band, and may lie outside its own gap. They're left out where no such state was obtained in it, or its lowest isn't counted. A state isn't counted if a carrier has over 30% of its weight spread on the far half of the atoms, so shallow, hydrogen-like levels are missing, and such a donor or acceptor shows as charged across the gap. Nor is one in which the host breaks down at an extreme charge, by joining its anions with more holes than the parts bring or by further atoms leaving their sites, though most that have a milder charge's shape do count, as do most pairs with v_O at +2. Such states weren't searched in full. A state's energy is its cell's less the perfect cell's, with its electrons exchanged at the valence band's top and no reservoir for its atoms. Its nearest atoms are in Å from its middle. An atom's moment is the spin in its share of the cell, which can be a neighbour's dangling bond's. A small v is a vacancy.", "notes_with_values_in_HSE06_unless_they_name_another_method": ["Some of these results are doubtful; see the notes after them."], "band_gap_eV": {"HSE06": 5.21, "PBE0": 5.97, "r2SCAN": 4.16}, "binding_energies": {"at_fixed_charge": [{"reaction": "La_Zr(+1) + La_Zr(+1) → La_Zr–La_Zr(+2)", "doubt": "Undecided, since in HSE06 it would move by -1.0 eV with the rearranged states that aren't counted.", "binding_eV": {"HSE06": 0.74, "PBE0": 0.74, "r2SCAN": 0.13, "r2SCAN_in_the_large_cell": 0.17}}, {"reaction": "La_Zr(0) + La_Zr(0) → La_Zr–La_Zr(0)", "doubt": "Undecided, since in HSE06 it would move by -0.6 eV with the rearranged states that aren't counted.", "binding_eV": {"HSE06": 0.85, "PBE0": 0.86, "r2SCAN": 0.59, "r2SCAN_in_the_large_cell": 0.59}}, {"reaction": "La_Zr(-1) + La_Zr(-1) → La_Zr–La_Zr(-2)", "binding_eV": {"HSE06": -0.05, "PBE0": -0.05, "r2SCAN": -0.04, "r2SCAN_in_the_large_cell": -0.02}}], "by_fermi_level_in_HSE06": [{"fermi_level": "the host's own trapped hole's", "reaction": "La_Zr(+2) + La_Zr(+2) + 2 e⁻ → La_Zr–La_Zr(+2)", "doubt": "Undecided, since in HSE06 it would move by -0.8 eV with the rearranged states that aren't counted.", "binding_eV": {"HSE06": 0.54}}, {"fermi_level": "mid-gap", "reaction": "La_Zr(-1) + La_Zr(-1) → La_Zr–La_Zr(-2)", "binding_eV": {"HSE06": -0.05}}, {"fermi_level": "the conduction band's bottom", "reaction": "La_Zr(-1) + La_Zr(-1) → La_Zr–La_Zr(-2)", "binding_eV": {"HSE06": -0.05}}], "between_neutral_defects_in_HSE06": {"binding_eV": {"HSE06": 0.85}, "with_their_carriers_in_the_crystal": []}, "further_apart_in_r2SCAN": {"charge": -2, "about": "Some pairings beyond nearest neighbours, on the nearest pair's kinds of site, each relaxed once at its spin, with no search. A negative energy means that it's bound more strongly.", "pairings": [{"sites_apart_Å": 4.56, "energy_above_the_nearest_pair_eV": {"r2SCAN": 0.04}}]}}, "stable_charges_in_HSE06": [2, 0, -2], "charge_transition_levels": [{"transition": "(+2/0)", "above_valence_band_eV": {"HSE06": 0.3, "PBE0": 0.68, "r2SCAN": -0.35, "r2SCAN_in_the_large_cell": -0.32}, "below_conduction_band_in_HSE06_eV": 4.91}, {"transition": "(0/-2)", "above_valence_band_eV": {"HSE06": 1.19, "PBE0": 1.57, "r2SCAN": 0.47, "r2SCAN_in_the_large_cell": 0.48}, "below_conduction_band_in_HSE06_eV": 4.02}], "levels_of_metastable_charges_between": [{"transition": "(+2/+1)", "above_valence_band_eV": {"HSE06": 0.4, "r2SCAN": -0.28}, "below_conduction_band_in_HSE06_eV": 4.8}, {"transition": "(+1/0)", "above_valence_band_eV": {"HSE06": 0.19, "r2SCAN": -0.42}, "below_conduction_band_in_HSE06_eV": 5.01}, {"transition": "(0/-1)", "above_valence_band_eV": {"HSE06": 1.45, "r2SCAN": 0.62}, "below_conduction_band_in_HSE06_eV": 3.75}, {"transition": "(-1/-2)", "above_valence_band_eV": {"HSE06": 0.92, "r2SCAN": 0.32}, "below_conduction_band_in_HSE06_eV": 4.29}], "parts_alone": {"La_Zr": {"stable_charges_in_HSE06": [2, 1, 0, -1], "charge_transition_levels": [{"transition": "(+2/+1)", "above_valence_band_eV": {"HSE06": 0.28, "PBE0": 0.66}, "below_conduction_band_in_HSE06_eV": 4.93}, {"transition": "(+1/0)", "above_valence_band_eV": {"HSE06": 0.36, "PBE0": 0.74, "r2SCAN": -0.12, "r2SCAN_in_the_large_cell": -0.11}, "below_conduction_band_in_HSE06_eV": 4.85}, {"transition": "(0/-1)", "above_valence_band_eV": {"HSE06": 0.73, "PBE0": 1.11, "r2SCAN": 0.16, "r2SCAN_in_the_large_cell": 0.18}, "below_conduction_band_in_HSE06_eV": 4.47}]}}, "states": [{"method": "HSE06", "charge": 2, "stable_for_fermi_levels_eV": [0.0, 0.3], "net_spin_μB": 2, "structure": "One La lies 0.64 Å from a 7-fold site of Zr, with 8 O at 2.23 to 2.84 Å. One La lies on a 7-fold site of Zr, with 7 O at 2.29 to 2.55 Å. Those two atoms are 3.85 Å apart. Of the host's other atoms, these have drawn together: O–O from 2.55 to 1.46 Å. Its largest moments, in μB, are 0.59 on O, 0.50 on O, 0.44 on O and 0.35 on O.", "energy_eV": {"HSE06": -4130.359}, "of_which_Kumagai_Oba_correction_eV": 0.49, "nearest_atoms": ["La -1.34 1.39 -0.02", "La 1.34 -1.39 0.02", "O -2.14 -0.65 0.41", "O -0.09 2.74 1.26", "O 2.56 -3.19 -0.69", "O -3.29 2.30 -0.85", "O 3.48 -0.48 0.47", "O 2.14 -2.26 2.08", "O -0.30 -2.75 1.13", "O 0.13 0.10 1.46", "O 0.17 -2.69 -1.68", "O 0.04 0.09 -1.60", "O -1.17 0.46 -2.34", "O 0.24 2.75 -1.56", "O -2.91 2.83 1.85", "O -5.18 2.50 -1.73", "O 5.37 -0.07 1.31"], "next_state_found": {"method": "HSE06", "higher_by_eV": {"HSE06": 0.15}, "net_spin_μB": 2, "structure": "One La lies 0.67 Å from a 7-fold site of Zr, with 8 O at 2.23 to 2.79 Å. One La lies on a 7-fold site of Zr, with 8 O at 2.31 to 3.04 Å. Those two atoms are 3.85 Å apart. Of the host's other atoms, these have drawn together: O–O from 2.55 to 1.46 Å. Its largest moments, in μB, are 0.59 on O, 0.52 on O, 0.43 on O and 0.35 on O."}}, {"method": "HSE06", "charge": 1, "stable_for_fermi_levels_eV": null, "net_spin_μB": 1, "structure": "One La lies 0.65 Å from a 7-fold site of Zr, with 8 O at 2.24 to 2.82 Å. One La lies on a 7-fold site of Zr, with 7 O at 2.25 to 2.55 Å. Those two atoms are 3.82 Å apart. Of the host's other atoms, these have drawn together: O–O from 2.55 to 1.46 Å. Its largest moments, in μB, are 0.59 on O and 0.35 on O.", "energy_eV": {"HSE06": -4129.955}, "of_which_Kumagai_Oba_correction_eV": 0.185}, {"method": "HSE06", "charge": 0, "stable_for_fermi_levels_eV": [0.3, 1.19], "net_spin_μB": 0, "structure": "One O lies between the sites, with 1 O at 1.44 Å, 2 Zr at 2.17 to 2.41 Å and 1 La at 2.55 Å. One La lies on a 7-fold site of Zr, with 6 O at 2.22 to 2.42 Å. One La lies on a 7-fold site of Zr, with 7 O at 2.27 to 2.55 Å. A 3-fold site of O is empty, 1.50 Å from the O, 2.29 Å from the La and 2.05 Å from the La.", "energy_eV": {"HSE06": -4129.762}, "of_which_Kumagai_Oba_correction_eV": 0, "nearest_atoms": ["O 0.50 -0.40 -1.51", "La 0.92 0.31 1.96", "La -1.58 0.57 -0.40", "O 0.54 -1.30 -2.64", "Zr 1.53 -2.19 -0.83", "O -1.04 1.32 1.70", "O 1.71 1.81 3.42", "O -0.30 2.30 -1.10", "O -0.29 -1.53 2.54", "O -2.38 -1.02 -1.88", "O -2.75 1.72 -2.07", "O 2.12 -0.92 3.60", "O 2.44 -1.04 0.71", "Zr 1.84 0.28 -3.40", "O 2.12 1.86 0.56", "O -2.79 -1.07 0.93", "O -3.35 1.84 0.71", "O 2.98 -0.89 -1.85", "O -0.39 -2.98 -0.99", "O 0.08 1.29 -3.69", "O 2.51 1.71 -2.01"], "next_state_found": {"method": "HSE06", "higher_by_eV": {"HSE06": 0.16}, "net_spin_μB": 0, "structure": "One O lies between the sites, with 1 O at 1.44 Å, 2 Zr at 2.28 to 2.72 Å and 2 La at 2.48 to 2.58 Å. One La lies on a 7-fold site of Zr, with 8 O at 2.26 to 3.09 Å. One La lies on a 7-fold site of Zr, with 7 O at 2.23 to 2.48 Å. A 3-fold site of O is empty, 1.25 Å from the O, 1.96 Å from the La and 2.34 Å from the La."}}, {"method": "HSE06", "charge": -1, "stable_for_fermi_levels_eV": null, "net_spin_μB": 1, "structure": "One La lies on a 7-fold site of Zr, with 7 O at 2.22 to 2.54 Å. One La lies on a 7-fold site of Zr, with 7 O at 2.26 to 2.44 Å. Those two atoms are 3.57 Å apart. Its largest moments, in μB, are 0.83 on O.", "energy_eV": {"HSE06": -4128.309}, "of_which_Kumagai_Oba_correction_eV": -0.047}, {"method": "HSE06", "charge": -2, "stable_for_fermi_levels_eV": [1.19, 5.21], "net_spin_μB": 0, "structure": "One La lies on a 7-fold site of Zr, with 7 O at 2.22 to 2.45 Å. One La lies on a 7-fold site of Zr, with 7 O at 2.27 to 2.44 Å. Those two atoms are 3.54 Å apart.", "energy_eV": {"HSE06": -4127.387}, "of_which_Kumagai_Oba_correction_eV": 0.061, "nearest_atoms": ["La -1.16 1.32 -0.18", "La 1.16 -1.32 0.18", "O -3.10 2.34 -0.59", "O 3.13 -0.27 0.58", "O 2.40 -3.10 -0.57", "O -2.27 -0.53 0.57", "O 0.46 0.16 -1.49", "O -0.27 2.88 1.34", "O 2.01 -2.13 2.28", "O -0.51 -2.65 1.32", "O -2.00 0.46 -2.29", "O -0.01 0.21 1.66", "O -0.06 -2.55 -1.55", "O 0.17 2.92 -1.49"], "next_state_found": {"method": "HSE06", "higher_by_eV": {"HSE06": 0.18}, "net_spin_μB": 0, "structure": "One La lies on a 7-fold site of Zr, with 7 O at 2.26 to 2.44 Å. One La lies on a 7-fold site of Zr, with 7 O at 2.26 to 2.47 Å. Those two atoms are 3.57 Å apart."}}], "search": {"charges_tried": [-4, -3, -2, -1, 0, 1, 2], "r2SCAN_relaxations_in_the_small_cell": 447, "r2SCAN_relaxations_in_the_main_cell": 44, "HSE06_relaxations": 42}, "host_crystal": {"lattice": "relaxed in r²SCAN", "primitive_cell_Å": ["5.1540 0.0000 -0.0098", "0.0000 5.2256 0.0000", "-0.8618 0.0000 5.2606"], "atoms_Å": ["Zr 0.9036 0.2201 1.5249", "Zr 3.3885 5.0055 3.7259", "Zr 3.8195 2.8328 1.0956", "Zr 0.4727 2.3927 4.1552", "O -0.1904 3.8812 2.7459", "O 4.4826 1.3444 2.5049", "O 4.0516 1.2684 5.1352", "O 0.2405 3.9572 0.1156", "O 1.6574 0.8734 3.4432", "O 2.6348 4.3522 1.8076", "O 2.2039 3.4861 4.4379", "O 2.0883 1.7394 0.8129"], "static_permittivity_in_r2SCAN_xx_yy_zz": [22.5, 21.0, 16.8], "supercells": {"small": {"atoms": 72, "nearest_image_Å": 9.6}, "main": {"atoms": 144, "nearest_image_Å": 12.5, "matrix": [[-1, -2, -1], [1, -2, 1], [-2, 1, 1]], "k_point": [0.23, -0.23, 0.208]}, "large": {"atoms": 288, "nearest_image_Å": 16}}}, "notes_on_the_results": {"notes_with_values_in_HSE06_unless_they_name_another_method": ["La_Zr–La_Zr(+2) has more bonds between the host's anions than at -2, so its further holes may be held by the rearranged host as much as by the defect.", "La_Zr–La_Zr(0) has more of the host's atoms off their sites than at -2, so its further carriers may be held by the rearranged host as much as by the defect.", "La_Zr–La_Zr(+1) has a state in which atoms of the host have joined or left their sites to take the further holes, which isn't counted. It would lie under the less positive charges for a Fermi level below 0.58 eV.", "La_Zr–La_Zr(+2) has a state in which atoms of the host have joined or left their sites to take the further holes, which isn't counted. It would lie under the less positive charges for a Fermi level below 0.76 eV. The state that is given lies 0.91 eV above it.", "La_Zr(+1) has a state in which atoms of the host have joined or left their sites to take the further holes, which isn't counted. It would lie under the less positive charges for a Fermi level below 1.02 eV. The state that is given lies 0.96 eV above it.", "La_Zr(+2) has a state in which atoms of the host have joined or left their sites to take the further holes, which isn't counted. It would lie under the less positive charges for a Fermi level below 0.73 eV. The state that is given lies 0.82 eV above it.", "In HSE06 the host traps a hole by itself, 0.17 eV from the band's edge, so a further one that a defect holds no more than 0.05 eV deeper isn't counted."]}, "run_times": ["search of many r²SCAN relaxations, four at a time, in the small cell, 8 runs (72 atoms): 686 to 2,465 s each on 16 vCPUs (AMD EPYC).", "r²SCAN relaxation, in the main cell, 46 runs: 39 to 289 s each on 8 vCPUs (AMD EPYC).", "HSE06 band edges, in the primitive cell (12 atoms): 15 s on 32 vCPUs (AMD EPYC).", "r²SCAN band edges, in the primitive cell, 2 runs (12 atoms): 4 to 33 s each on 32 vCPUs (AMD EPYC).", "HSE06 relaxation, in the main cell, 43 runs: 6 to 29 s each on one H100.", "r²SCAN relaxation, in the large cell, 4 runs: 4 to 13 s each on one H100.", "PBE0 relaxation, in the main cell, 4 runs: 5 to 9 s each on one H100.", "PBE0 band edges, in the primitive cell (12 atoms): 13 s on 32 vCPUs (AMD EPYC)."]}